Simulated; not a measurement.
{"property": "migration barrier of a dopant or an impurity", "host": "SiGe", "host_structure": "ordered zinc-blende", "guest": "Mg", "defect": "interstitial Mg", "charge": 2, "unpaired_electrons": 0, "choice_of_charge": "Only this charge was tried. It needn't be the stable one at a given Fermi level.", "definition": "The highest point of the lowest path that was found on which the guest can travel without end in at least one direction, counted from the defect's lowest form (a form is a relaxed local minimum), at a fixed charge and spin. As for diffusion in equilibrium, the path needn't pass through that form, though a guest that starts there has to get out of it first. The guest may take a host atom's site while that atom stays beside it (within 3.3 Å for the lowest form, unless the path has a lower one, and about 4.7 Å on the way, or 0.3 Å more in the larger cell). It leaves out the energy to form the defect, and any trapping at others.", "method": "Plane-wave PAW DFT in our DFT code, on the host's r²SCAN lattice, with the supercell fixed and all atoms free. Forms were relaxed from many starts and joined by climbing-image elastic bands, in r²SCAN at 420 eV, in 64 sites with 2×2×2 k-points. The search then went on from its low forms and hops in 216 sites with one mean-value k-point. In all it took 41 relaxations and 11 bands in r²SCAN. r²SCAN's barrier is from single points on the deciding structures, at 520 eV with 2×2×2 k-points. HSE06's adds to each of those the change from r²SCAN to HSE06 in the 64-site cell, where both relaxed the forms and the bands. HSE06 had no search of its own. The barrier has no spin polarisation. Single points at 420 eV, with the searches' k-points, then tested the lowest form and the highest saddle against r²SCAN's triplet and, if that lay under 2.5 eV above, against a start with opposite spins. Warnings about magnetism can come from those. A charged cell has a uniform background, and no correction, which would nearly cancel in a barrier. There is no zero-point, thermal, spin–orbit or added dispersion term.", "known_errors": "Against measured barriers of interstitials, r²SCAN missed 13 in covalent semiconductors, mostly silicon, by 0.11 eV on average (at worst 0.75 too low); 5 of H, Li and He in TiO₂, SnO₂ and In₂O₃ by 0.42 eV on average (at worst 1.15 too low); and 10 loosely measured ones, most in nitrides, by 0.43 eV on average (at worst 1.15 too low). HSE06 did about as well. None was of a halogen or in HfO₂, ZrO₂ or Al₂O₃, and a measured barrier can include trapping or be along a harder direction. The search can miss a lower form or path. A second one, with other random starts and twice the effort, moved 3 of 97 barriers by over 0.1 eV. VASP, on the same structures, came within 0.02 eV of 18 r²SCAN barriers of closed-shell defects in hosts with a gap, on average, and 0.11 at worst.", "migration_barrier_eV": {"r2SCAN": 0.94, "HSE06": 0.94}, "r2SCAN_barrier_is_for_travel": "in all three dimensions", "directions": {"about": "These are r²SCAN's as relaxed, and those by extent count from form A. Directions and planes are in the conventional cell, and stand for their equivalents, which together may span more dimensions than one path does. All but the lowest had a lighter search, and so are upper bounds.", "r2SCAN_barriers_by_extent_of_travel_eV": {"in all three dimensions": 0.94}}, "path": {"about": "Structures and energies here are r²SCAN's as relaxed, before the final single points, and energies count from form A. A letter stands for all of a form's copies by symmetry, and a hop may be taken either way. Up to five of the lowest forms are listed, with those on the path. Other atoms than those named may lie well off their sites.", "forms": {"A": {"r2SCAN_energy_eV": 0.0, "is": "Mg between the sites. Nearest to the guest are 4 Ge at 2.55 Å and 6 Si at 2.83 to 2.84 Å."}, "B": {"r2SCAN_energy_eV": 0.0, "is": "Mg between the sites. Nearest to the guest are 4 Si at 2.55 Å and 6 Ge at 2.83 to 2.84 Å."}}, "hops": [{"hop": 1, "between": ["A", "B"], "largest_moves": "Mg by 2.4 Å", "r2SCAN_energies_along_it_eV": [0.0, 0.44, 0.94, 0.72, 0.19, 0.0], "is_the_highest": true}], "a_sequence_of_hops_that_repeats": [1, 1], "at_the_highest_saddle": "Nearest to the guest are 3 Si at 2.50 Å and 3 Ge at 2.50 to 2.51 Å."}, "r2SCAN_as_relaxed_by_sites_in_the_supercell_eV": {"64": 0.95, "216": 0.94, "64, for the larger cell's form and saddle": 0.95}, "structures": {"about": "The cells are the host's r²SCAN ones. The atoms are those within 4.5 Å of the guest, in Å from it, as r²SCAN relaxed them. The saddle needn't lie beside the lowest form.", "space_group": "F-43m (216)", "conventional_cell_ang": [[5.545, 0.0, 0.0], [0.0, 5.545, 0.0], [0.0, 0.0, 5.545]], "supercell_ang": [[0.0, 0.0, 16.635], [16.635, 0.0, 0.0], [0.0, 16.635, 0.0]], "lowest_form": ["Mg 0.00 0.00 0.00", "Ge -1.47 -1.47 -1.47", "Ge -1.47 1.47 1.47", "Ge 1.47 -1.47 1.47", "Ge 1.47 1.47 -1.47", "Si 0.00 0.00 -2.83", "Si 0.00 2.83 0.00", "Si 2.83 0.00 0.00", "Si -2.84 0.00 0.00", "Si 0.00 -2.84 0.00", "Si 0.00 0.00 2.84"], "highest_saddle": ["Mg 0.00 0.00 0.00", "Si -0.76 2.25 -0.77", "Si 2.25 -0.76 -0.77", "Ge -2.26 0.76 0.77", "Ge 0.76 -2.26 0.77", "Si -0.77 -0.77 2.26", "Ge 0.77 0.77 -2.26", "Ge -2.06 -2.06 -2.06", "Si 2.06 2.06 2.06", "Ge 0.69 0.69 3.50", "Ge 0.69 3.50 0.69", "Ge 3.50 0.69 0.69", "Si -0.69 -0.69 -3.50", "Si -3.51 -0.70 -0.69", "Si -0.70 -3.51 -0.69"]}, "warnings_in_any_run_including_those_set_aside": {"cutoff_below_recommended": "The cutoff of 420 eV is below the recommended 500 eV.", "lost_moment": "An atom or the cell lost its initial magnetic moment."}, "run_times": ["a first look at one charge, with several r²SCAN relaxations side by side, in our DFT code (65 atoms): 308 s on 16 vCPUs (AMD EPYC).", "a stretch of the search, which is many r²SCAN relaxations and elastic bands, in our DFT code, 3 runs (65 to 217 atoms): 362 to 1,876 s each on 16 vCPUs (AMD EPYC).", "r²SCAN single point, in our DFT code, 2 runs (65 atoms): 45 to 57 s each on 16 vCPUs (AMD EPYC).", "r²SCAN single point, at the higher cutoff and on the finer mesh, in our DFT code, 2 runs (217 atoms): 284 to 285 s each on 16 vCPUs (AMD EPYC).", "relaxations in r²SCAN and then in HSE06, in our DFT code (65 atoms): 215 s on 16 vCPUs (AMD EPYC).", "elastic bands in r²SCAN and then in HSE06, with their ends' relaxations, in our DFT code (65 atoms): 619 s on 16 vCPUs (AMD EPYC).", "HSE06 single point, in our DFT code (65 atoms): 149 s on 16 vCPUs (AMD EPYC).", "r²SCAN single points that test a closed shell against spin-polarised states, in our DFT code (217 atoms): 715 s on 16 vCPUs (AMD EPYC).", "r²SCAN and HSE06 single points that test a closed shell against spin-polarised states, in our DFT code, 2 runs (65 atoms): 879 to 888 s each on 16 vCPUs (AMD EPYC)."]}